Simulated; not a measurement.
{"formula": "SmAlO3", "space_group": "Pnma", "property": "relaxed structure and ground state", "method": {"name": "r²SCAN+D3", "program": "our DFT code", "in_general": "The crystal is relaxed with density functional theory in our DFT code, a plane-wave PAW code, using r²SCAN+D3, with spin. That is r²SCAN, a meta-GGA functional, with the D3(BJ) correction for dispersion forces. DFT starts from a learned potential's guess (PET-MAD or PET-OMat) where that lies near the starting structure, and from the starting structure too where the guess goes far. A few collinear magnetic orders are tried wherever a moment survives, and the relaxation keeps the starting symmetry unless such an order lowers it. All this is at 0 K, for perfectly ordered crystals, without zero-point energy, spin–orbit coupling or a Hubbard U. D3 adds an attraction between pairs of atoms, whose strength goes by their elements and their numbers of neighbours. It is used with Becke–Johnson damping and without its three-body term. D4 has one, but its pair terms differ too, since they depend on charges and have other fitted numbers. In the binding between layers, chains or molecules, that difference outweighed the triples in about half of 38 crystals that we compared. For some elements the pairs' strength can change abruptly with the number of neighbours, which put steps of up to 75 meV per atom in the energies of their measured crystals as we scaled the cells. Such steps turned up with Cr, Mn, Fe, Co, Ni, Ge, Mo, Tc, Ru, Pd, In, Sn, W, Re, Tl and Pb, though seldom with some of them.", "caveats": ["Holding 4f in the core leaves false steps in formation energy. Beyond La's own error against measurement, our sesquioxides in plain r²SCAN are bound too weakly by 0.4 eV for each Pr, 0.25 for Nd and 0.1 for Sm, and too strongly by up to 0.1 for Tb to Er and 0.2 for Tm.", "The steps are smaller in alloys. The energy above competing phases mostly cancels these steps. A frozen 4f shell overstates the lanthanides' contraction. In our r²SCAN tests against measured cells, insulators' volumes were typically 2% too large with Pr or Nd and 1 to 2% too small with Dy to Tm, against 0.5% too large with Y, La or Lu.", "Our PAW files hold the 4f electrons of Sm in the core, as those of a trivalent ion, so its 4f moments and levels are left out unless a method treats that shell by name."]}, "notes": ["Sm is calculated as trivalent, with its 4f electrons held in the core, so their moment and levels are left out. Its PAW file is pslibrary's, regenerated by Quantum ESPRESSO 7.5's atomic code with an added f projector that was set by agreement with VASP.", "Holding 4f in the core leaves false steps in formation energy. Beyond La's own error against measurement, our sesquioxides in plain r²SCAN are bound too weakly by 0.4 eV for each Pr, 0.25 for Nd and 0.1 for Sm, and too strongly by up to 0.1 for Tb to Er and 0.2 for Tm. Gd's and Lu's, with 4f in the valence, are 0.15 and 0.2 too weak on that scale. The steps are smaller in alloys. The energy above competing phases mostly cancels these steps. A frozen 4f shell overstates the lanthanides' contraction. In our r²SCAN tests against measured cells, insulators' volumes were typically 2% too large with Pr or Nd and 1 to 2% too small with Dy to Tm, against 0.5% too large with Y, La or Lu."], "values": {"volume_Å3_per_atom": 10.34, "density_g_per_cm3": 7.24, "band_gap_eV": 5.11, "least_direct_gap_eV": 5.13, "magnetic_order_without_4f_moments": "none"}, "structure": {"cell": {"a": 5.268, "b": 7.443, "c": 5.271}, "sites": [["Sm", "4c", 0.027, 0.25, 0.4932], ["Al", "4a", 0, 0, 0], ["O", "4c", 0.4906, 0.25, 0.5673], ["O", "8d", 0.2245, 0.536, 0.7252]], "relaxed_in": "r²SCAN+D3", "starting_structure": "a measured one from the Crystallography Open Database", "before_relaxation": {"space_group": "Pnma", "cell": {"a": 5.29, "b": 7.474, "c": 5.291}, "sites": [["Sm", "4c", 0.024, 0.25, 0.495], ["Al", "4a", 0, 0, 0], ["O", "4c", 0.4903, 0.25, 0.5644], ["O", "8d", 0.223, 0.5335, 0.7234]]}}, "measured": ["Measured at an unlisted temperature: a = 5.290 Å, b = 7.474 Å and c = 5.291 Å (Marezio et al., Journal of Solid State Chemistry 4, 11, 1972; COD 1524853). The relaxed volume is 1.2% smaller. In the measured cell, the relaxed fractional coordinates put every atom within 0.03 Å of its measured place."], "notes_on_the_results": {"notes": ["Relaxed SmAlO₃: space group Pnma, 20 atoms in the primitive cell, 10.34 Å³ per atom, 7.24 g/cm³", "Neighbours: Sm has 9 O at 2.32 to 2.85 Å [3 more O at 2.96 to 3.05 Å]. Al has 6 O at 1.89 Å [AlO₆ octahedron]. O1 has 2 Al at 1.89 Å (158° apart) and 3 Sm (1 at 2.32, 1 at 2.47 and 1 at 2.85 Å). O2 has 2 Al at 1.89 Å (160° apart) and 3 Sm (1 at 2.37, 1 at 2.50 and 1 at 2.67 Å). The shortest Sm–Al distance is 3.11 Å, Sm–Sm 3.68 Å and Al–Al 3.72 Å.", "Formation energy: −3.670 eV per atom, from rhombohedral Sm (space group R-3m), fcc Al (space group Fm-3m) and O₂ molecules.", "Magnetism: no moments survive from a start with parallel spins. Sm's 4f moment is left out, since its 4f electrons are held in the core.", "Band gap (r²SCAN+D3): 5.11 eV, indirect, from the zone-boundary point k = (0.5, 0, 0.5) to Γ. The least direct gap is 5.13 eV, at Γ. Here k is in the reciprocal axes of the conventional cell."]}, "run_times": {"this_calculation": ["The learned potential PET-OMat, first guess at the structure, which DFT may not use (20 atoms): 14 s on 4 vCPUs (AMD EPYC).", "Our DFT code, r²SCAN+D3 single point, 2 runs (20 atoms): 10 s (200 k-points) and 17 s (54 k-points, spin-polarised) on 4 vCPUs (AMD EPYC).", "Our DFT code, r²SCAN+D3 relaxation (20 atoms, 54 k-points, 7 steps): 34 s on 16 vCPUs (AMD EPYC).", "Our DFT code, r²SCAN+D3 single point with band energies (20 atoms, 54 k-points, bands at 80 k-points): 8 s on 16 vCPUs (AMD EPYC).", "Our DFT code, r²SCAN+D3 single point with band energies (20 atoms, 54 k-points, bands at 23 k-points): 7 s on 4 vCPUs (AMD EPYC).", "s-dftd3, D3 dispersion energies at several volumes (20 atoms): 1 s on 4 vCPUs (Intel Xeon).", "Together these used 14 vCPU-minutes."]}}